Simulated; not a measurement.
{"formula": "C6H8N2O4", "space_group": "P2_1/c", "property": "spin–orbit splittings at the band edges", "method": {"name": "r²SCAN with spin–orbit coupling", "program": "dft", "known_error": "In our tests on 11 semiconductors with no atom heavier than tellurium, r²SCAN's split-off energies were typically 5% under the measured ones (in Carrier and Wei, arXiv:cond-mat/0403409), while its gaps are usually too narrow, and its spin splittings have had only one test against measurement (Sakano et al., arXiv:1205.3005)."}, "notes": ["The bands, and so the gap, were made self-consistent with spin–orbit coupling, with no atom moved.", "The crystal has an inversion, which with time reversal keeps every level twofold, so no band's spins are split.", "Coordinates of k are in the reciprocal axes of the conventional cell.", "The remaining notes are on the crystal's structure and ground state.", "In a crystal of molecules, the gap in r²SCAN+rVV10 was typically 35 to 45% narrower than by G₀W₀ in our tests."], "caution": "The crystal's structure or ground state is in some doubt; see the notes after the results.", "structure": {"cell": {"a": 3.493, "b": 7.218, "c": 14.901, "beta": 82.17}, "sites": [["C", "4e", 0.0062, 0.0495, 0.4134], ["C", "4e", 0.1179, 0.1252, 0.5565], ["C", "4e", 0.325, -0.0012, 0.813], ["H", "4e", 0.0111, 0.091, 0.3435], ["H", "4e", 0.216, 0.2739, 0.102], ["H", "4e", 0.2763, 0.1274, 0.9276], ["H", "4e", 0.4254, 0.6331, 0.281], ["O", "4e", 0.1819, 0.1214, 0.7722], ["O", "4e", 0.3766, 0.0041, 0.8986], ["N", "4e", 0.1239, 0.1738, 0.47]], "relaxed_in": "r²SCAN+rVV10", "starting_structure": "a measured one from the Crystallography Open Database"}, "values": {"r²SCAN_gap_without_the_coupling_eV": 3.4, "r²SCAN_gap_with_the_coupling_eV": 3.4, "valence_top_at": "near k = (0.22, 0, 0.06)", "conduction_bottom_at": "zone-boundary point k = (0.5, 0.5, 0.5)", "valence_spin_splitting_meV": 0, "valence_spin_splitting_coefficient_α_eV_Å": 0, "conduction_spin_splitting_meV": 0, "conduction_spin_splitting_coefficient_α_eV_Å": 0}, "ground_state": {"method": "r²SCAN+rVV10", "program": "dft", "energy_above_hull_meV_per_atom": 242, "magnetic_order": "none"}, "notes_on_the_results": {"notes": ["Without the coupling, neither edge is a threefold level that lies clear of the other bands, so no split-off energy is given.", "The remaining notes are on the crystal's structure and ground state.", "The crystal's relaxation moved far from the starting structure.", "Its volume ends 11% smaller and its cell's c ends 8% shorter than in the measured structure from which it began. The calculation leaves out thermal and zero-point expansion.", "Learned potentials relaxed some other structures of this formula and put them higher, and DFT didn't calculate them, so one may still be lower."]}, "run_times": {"this_property": ["r²SCAN single point, 2 runs (40 atoms): 7 s (36 k-points) and 7 s (108 k-points) on 16 vCPUs (AMD EPYC).", "r²SCAN single point with band energies, 3 runs (40 atoms, 36 k-points): from 8 s (bands at 36 k-points) to 9 s (bands at 64 k-points) on 16 vCPUs (AMD EPYC), summing to 25 s.", "r²SCAN+SOC single point with band energies (40 atoms, 36 k-points, with a search for the band edges over many further k-points): 17 s on 16 vCPUs (AMD EPYC).", "Together these used 15 vCPU-minutes."]}}